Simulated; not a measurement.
{"formula": "Ca2Au3ZnGe4", "space_group": "P-4m2", "property": "Bader charges", "method": {"name": "r²SCAN, with Bader's analysis of the density", "program": "our DFT code", "known_error": "In our tests on over 100 crystals, our DFT code's and VASP's mean charges of an element differed by 0.01 e in the median, and by about 0.3 e at most, in perchlorates, where our DFT code's match a calculation with all the electrons."}, "notes": ["Sites are numbered by element in the order of the structure's list, and are given only where an element's atoms differ by 0.05 e or more.", "A Bader charge is not an oxidation state: in a salt it's usually smaller, and in an alloy it also counts how the atoms share the space.", "Our own script averages the atoms' charges, and gives any maximum of the density on a bond between two like atoms of a non-metal or metalloid to those atoms.", "Electrons between the atoms, as in an electride, count as an atom's unless the density has a maximum there.", "The values leave out spin–orbit coupling."], "structure": {"cell": {"a": 4.224, "c": 11.231}, "sites": [["Ca", "2g", 0, 0.5, 0.24], ["Au", "1a", 0, 0, 0], ["Au", "2g", 0, 0.5, 0.6432], ["Zn", "1b", 0.5, 0.5, 0], ["Ge", "1c", 0.5, 0.5, 0.5], ["Ge", "1d", 0, 0, 0.5], ["Ge", "2g", 0, 0.5, 0.8646]], "relaxed_in": "r²SCAN", "starting_structure": "a calculated one from the Alexandria database"}, "values": {"mean_charges_e": {"Ca": 1.46, "Au": -0.97, "Zn": 0.26, "Ge": -0.07}, "charges_of_unlike_sites_e": {"Au1": -0.85, "Au2": -1.03, "Ge1": 0.18, "Ge2": 0.17, "Ge3": -0.3}, "mean_basin_volumes_Å3": {"Ca": 14.2, "Au": 25.8, "Zn": 15.3, "Ge": 19.8}}, "ground_state": {"method": "r²SCAN", "program": "our DFT code", "energy_above_hull_meV_per_atom": 63, "magnetic_order": "none"}, "run_times": {"this_property": ["Our DFT code, r²SCAN single point with Bader charges (10 atoms, 432 k-points): 36 s on 4 vCPUs (AMD EPYC)."]}}